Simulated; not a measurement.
{"formula": "BaZnMo2O8", "space_group": "P-3m1", "property": "Bader charges", "method": {"name": "r²SCAN, with Bader's analysis of the density", "program": "our DFT code", "known_error": "In our tests on over 100 crystals, our DFT code's and VASP's mean charges of an element differed by 0.01 e in the median, and by about 0.3 e at most, in perchlorates, where our DFT code's match a calculation with all the electrons."}, "notes": ["Sites are numbered by element in the order of the structure's list, and are given only where an element's atoms differ by 0.05 e or more.", "A Bader charge is not an oxidation state: in a salt it's usually smaller, and in an alloy it also counts how the atoms share the space.", "Our own script averages the atoms' charges, and gives any maximum of the density on a bond between two like atoms of a non-metal or metalloid to those atoms.", "The remaining notes are on the crystal's structure and ground state.", "In a wide-gap oxide of Ti, V, Nb, Ta, Mo or W, the gap in r²SCAN is typically 0 to 15% below the measured edge of absorption, by our tests."], "structure": {"cell": {"a": 5.728, "c": 7.118}, "sites": [["Ba", "1a", 0, 0, 0], ["Zn", "1b", 0, 0, 0.5], ["Mo", "2d", "1/3", "2/3", 0.2471], ["O", "2d", "1/3", "2/3", 0.0014], ["O", "6i", 0.1626, 0.8374, 0.3195]], "relaxed_in": "r²SCAN", "starting_structure": "a calculated one from the Alexandria database"}, "values": {"mean_charges_e": {"Ba": 1.68, "Zn": 1.49, "Mo": 2.71, "O": -1.07}, "charges_of_unlike_sites_e": {"O1": -1.03, "O2": -1.09}, "mean_basin_volumes_Å3": {"Ba": 24.6, "Zn": 8.5, "Mo": 11.3, "O": 17.5}}, "ground_state": {"method": "r²SCAN", "program": "our DFT code", "energy_above_hull_meV_per_atom": 33, "magnetic_order": "none"}, "notes_on_the_results": {"notes": ["The basins leave out 3% of the cell, where the density is under 0.001 electrons per bohr³."]}, "run_times": {"this_property": ["Our DFT code, r²SCAN single point with Bader charges (12 atoms, 243 k-points): 28 s on 4 vCPUs (AMD EPYC)."]}}